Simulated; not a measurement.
{"formula": "LaZnPO", "space_group": "P4/nmm", "property": "point defect", "of": {"defect": "N on O's site"}, "method": {"name": "HSE06 supercell at one k-point, with the atoms held where r²SCAN left them after a search in PBEsol, and corrected for its size", "program": "VASP 6.6.1, with our DFT code for the band gap and the permittivities, and pydefect 0.10.1 for the correction"}, "notes": ["Charges from +1 to −1 were calculated, in a supercell of 64 atoms whose images lie 11.4 Å apart. There, at one mean-value k-point, away from Γ, VASP relaxed nine defect structures with PBEsol, and then, with r²SCAN, the best at each charge that the defect held. A relaxation stops, often at its first step in the second functional, once it is predicted to gain under 4 meV more in the first or 8 meV in the second, and that gain is counted. One that runs out of steps may have up to 50 meV left. The size correction (after Kumagai and Oba) uses a static permittivity of 19 to 26 by axis.", "Only the nearest neighbours are listed, so longer bonds may be left out.", "A shallow level's depth isn't the hybrid's own, since the model takes its mass and permittivity from the study in r²SCAN."], "caution": "Some of these results are doubtful; see the notes after them.", "values": {"host_band_gap_eV": 1.43, "stable_charges": [0, -1], "transition_levels": [{"charges": "0/-1", "above_valence_band_eV": 0.02, "below_conduction_band_eV": 1.42, "kind": "shallow acceptor"}]}, "structure": {"origin_choice": 2, "cell": {"a": 4.028, "c": 8.94}, "sites": [["La", "2c", 0.25, 0.25, 0.3608], ["Zn", "2a", 0.75, 0.25, 0], ["P", "2c", 0.25, 0.25, 0.8388], ["O", "2b", 0.75, 0.25, 0.5]], "relaxed_in": "r²SCAN", "starting_structure": "a calculated one from the Materials Project"}, "ground_state": {"method": "r²SCAN", "program": "our DFT code", "energy_above_hull_meV_per_atom": 0, "magnetic_order": "none"}, "notes_on_the_results": {"notes": ["VASP then ran HSE06 on two of the defect's structures and on the perfect cell, with the atoms held. Those are the states that were stable in r²SCAN or might become so, and the hybrid hasn't tested any other charge. The valence-band top is the perfect cell's highest level, moved by r²SCAN's step from its k-point to the true top, and the gap of 1.4 eV is HSE06's by our DFT code.", "As the Fermi level rises through the gap, the defect's charge goes from 0 to −1. (0/−1) is shallow: no deeper state of its hole was found, and a hydrogen-like model with a calculated band mass of 0.72 free-electron masses binds it by roughly 0.017 eV. No positive state was found to be stable in the gap.", "Counting from the valence-band top, the study from r²SCAN's energies, in the same gap, has (0/−1) shallow, about 0.017 eV from the valence-band top by a hydrogen-like model.", "At a charge of −1, it has 4 La at 2.31 Å and 4 O at 2.89 Å, where O had 4 La at 2.37 Å and 4 O at 2.85 Å.", "In HSE06 some of the charge is in a band at a charge of 0, so that state is left out.", "Much of the conduction-band bottom lies on La, whose 4f levels r²SCAN misplaces, so the defect's levels are less sure than usual.", "These further numbers aren't settled. A state at a charge of 0 isn't counted, since some of the charge is in a band. If it is counted, then by HSE06's own states, at 0 and −1, (0/−1) lies 0.12 eV above the valence-band top. The energy of so spread a hole depends on the cell. At its one k-point, the perfect crystal's highest filled level lies 0.10 eV below the valence-band top, and the hole gains up to 0.11 eV by exchange with itself.", "The remaining notes are on the crystal's structure and ground state.", "At its size, the gap in r²SCAN is typically 20 to 40% too narrow, by our tests, and can be under half the real one."], "on_the_method": {"known_error": "Only two deep acceptors' levels were checked, which were 0.06 and 0.13 eV deeper than measured."}}, "run_times": {"this_property": ["Our DFT code, r²SCAN single point (8 atoms, 64 k-points): 7 s on 4 vCPUs (AMD EPYC).", "Our DFT code, HSE06 single point with band energies (8 atoms, 147 k-points, bands at 2 k-points): 52 s on 16 vCPUs (AMD EPYC).", "Our DFT code, r²SCAN single point with band energies (8 atoms, 128 k-points, bands at 4 k-points): 7 s on 4 vCPUs (AMD EPYC).", "Our DFT code, r²SCAN DFPT Γ-point phonons, permittivity and Born charges with their ground state (8 atoms, 144 k-points, 486-point k-mesh for the density and further k-points of its own for the field's response): 33 s on 16 vCPUs (AMD EPYC).", "pydefect, finite-size charge corrections, 10 runs: 2 s each on 4 vCPUs, summing to 20 s.", "Its runs, timed or not, include those on the perfect crystal, and the semilocal search for the defect's structures."]}}